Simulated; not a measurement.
{"title": "HBr splitting its H–Br bond, from starts over HfBr and O, on bare monoclinic HfO₂(-111) (after 1 HBr)", "sort": "a cation's further halogenation", "process": "chemical etching, by neutral molecules or atoms in a vacuum, with no ions, light or solvent", "equation": "*HfBr + HBr(g) → *HfBr–Br + H (on 1 O), where Br111 is shared with Hf98", "notation": "A star marks an atom that is bound to the rest of the solid, a dot a dangling bond, and (g) one molecule or atom in the gas. A cation is written with every halogen that touches it, shared ones included, and without its other anions, so that isn't its valence.", "surface": "bare monoclinic HfO₂(-111). The surface had already been through *Hf + *O + HBr(g) → *Hf–Br + *O–H. Each earlier step gave the lowest such product that a search found, whatever its barrier.", "molecules": ["HBr, hydrogen bromide"], "series": [{"series": "A molecule parts over two of the surface's atoms (the etchant: HBr; the proton's relay: none; the earlier steps: 1 × HBr on one cation; the atoms to which its halves are drawn: a cation and O)", "what_changes": "the surface and its site", "here": "bare monoclinic HfO₂(-111); Hf and O"}, {"series": "A molecule parts over two of the surface's atoms (the etchant: HBr; the proton's relay: none; the surface: bare monoclinic HfO₂(-111); the atoms to which its halves are drawn: Hf and O; the earlier steps' gas: HBr)", "what_changes": "the number of earlier steps on that atom", "here": "1"}, {"series": "A molecule parts over two of the surface's atoms (the etchant: HX; the proton's relay: none; the surface: bare monoclinic HfO₂(-111); the earlier steps: 1 × HX on one Hf; the atoms to which its halves are drawn: Hf and O)", "what_changes": "the halogen X", "here": "Br"}], "method": {"slab": "The slab was cut from the bulk crystal, with 3 trilayers, of which the lowest is held. Its back is bare and relaxed. For this record DFT relaxed all but the 36 held atoms of the slab's 110 (Hf₃₆HO₇₂Br), in a periodic cell of 11.87 by 12.09 Å at 114° (1.31 nm²) that is 25 Å high.", "dft": "Plane-wave PAW DFT, with a cutoff of 540 eV (around which the plane waves fade out), the Γ point alone, Gaussian smearing of 0.01 eV and a dipole correction. Each gas is one molecule in a box, at the same cutoff. Structures were converged on r²SCAN+rVV10's own forces, to 0.03 eV/Å unless a doubt says otherwise, by our optimiser, in which a learned potential only chooses the next point. Each energy is then a single point with a search for lower electronic states, magnetic ones included. The values in HSE06-D3(BJ), rev-vdW-DF2, RPBE and ωB97M-V are such single points on r²SCAN+rVV10's structures, and not those methods' own minima or saddles. RPBE has no dispersion term, so can put a state that dispersion binds, as it does a large adsorbed molecule, far too high.", "search": "Paths were searched with the potential PET-MAD (PET-MAD-S 1.6, learned from r²SCAN without spin), with D3(BJ) added. From 7 choices of reacting atoms it relaxed 100 poses with the bonds half made, tried to climb from 13 of them to saddles, and drove the bonds from 26 other starts, and found 2 paths, repeats included. The choices were of these sorts: over two bonded atoms; over two atoms that aren't bonded. 2 of the lowest paths were then tried in DFT. Each saddle has a negative curvature in DFT, and was followed down on both sides. A lower path, or another reaction altogether, may exist. Any barrier between the gas and the path's start wasn't searched for in DFT. Beside those counts, a second search from 29 new starts, with another learned potential, offered DFT one further path.", "zero_point_terms": "They are harmonic, from the vibrations of 8 atoms at and around the reacting bonds, with all the others held.", "warnings": "The optimiser's points go through the program's interface for dynamics, which can warn of a trajectory's energy whenever the search jumps to an unrelated structure. A real change of electronic state at a given structure shows against its single point, and is then listed as a doubt."}, "known_errors": ["This sort of step hasn't been checked against measurements. Where 17 saddles from the same search were set against experiments, mostly for small molecules on silicon and metals, r²SCAN+rVV10's energy from the gas was off by 0.38 eV on average (70% of their mean size), and too low in 16.", "In a random 44 steps with a whole barrier, a harder search from another seed moved that by a mean 0.04 eV (3%), and lowered no highest saddle by over 0.05 eV, but in two it found only a barrier 0.3 or 0.5 eV (5 or 48%) higher. Of eight with a partial or stray path, it lowered one by 1.05 eV (75% of those barriers' mean). Of 11 with no barrier, it gave a saddle in one. ", "Energies are electronic ones, extrapolated to no smearing, with no zero-point, thermal or entropy terms and no spin–orbit coupling. They hold for this slab and coverage, and the slab's size wasn't varied for this case.", "A surface that earlier steps prepared may not be in its lowest form. "], "doubts": ["Some of these results are doubtful; see the notes after them."], "reacting_bonds": {"mechanism_searched": "The molecule's Br goes to Hf. Its H is drawn towards O, but may end elsewhere.", "site_and_mechanism": "over two atoms that aren't bonded", "bonds_to_form": ["Hf88–Br111"], "bonds_to_break": ["Br111–H112"], "pairs_that_the_search_drew_together": ["O104–H112"]}, "outcome": "Two saddles were found on the path. The reacting atom loses a halogen on the way, so the path doesn't end in the named product.", "values": [{"quantity": "barrier, on a path to another product", "definition": "The energy of saddle 2 less that of intermediate 1. It's the path's largest rise from a minimum to a later saddle.", "eV": {"r²SCAN+rVV10": 0.36, "HSE06-D3(BJ)": 0.37, "rev-vdW-DF2": 0.37, "RPBE": 0.37, "ωB97M-V": 0.3}, "agreement": "The slab's 4 methods with dispersion span 0.07 eV, or 19% of r²SCAN+rVV10's value.", "zero_point_term_to_add_eV": {"r²SCAN+rVV10": 0.0}}, {"quantity": "saddle's energy from the gas, on a path to another product", "definition": "The energy of saddle 1 less that of the reactants apart. It's negative where the saddle lies below the gas's level.", "eV": {"r²SCAN+rVV10": -0.42, "HSE06-D3(BJ)": -0.46, "rev-vdW-DF2": -0.33, "RPBE": 0.12, "ωB97M-V": -0.39}, "agreement": "The slab's 4 methods with dispersion agree on the sign, and span 0.13 eV, or 31% of r²SCAN+rVV10's value. RPBE, without dispersion, has the opposite sign to r²SCAN+rVV10.", "zero_point_term_to_add_eV": {"r²SCAN+rVV10": 0.02}}, {"quantity": "reverse barrier, on a path to another product", "definition": "The energy of saddle 1 less that of intermediate 1. It's the largest such rise on the way back from the path's end.", "eV": {"r²SCAN+rVV10": 0.7, "HSE06-D3(BJ)": 0.79, "rev-vdW-DF2": 0.57, "RPBE": 0.55, "ωB97M-V": 0.68}, "agreement": "The slab's 4 methods with dispersion span 0.22 eV, or 31% of r²SCAN+rVV10's value.", "zero_point_term_to_add_eV": {"r²SCAN+rVV10": -0.12}}, {"quantity": "adsorption energy", "definition": "The energy of the adsorbed complex less that of the reactants apart. It's negative where the gas binds, before it reacts. Only places near the reacting sites were searched.", "eV": {"r²SCAN+rVV10": -0.78, "HSE06-D3(BJ)": -0.81, "rev-vdW-DF2": -0.68, "RPBE": -0.18, "ωB97M-V": -0.65}, "agreement": "The slab's 4 methods with dispersion agree on the sign, and span 0.16 eV, or 21% of r²SCAN+rVV10's value. RPBE, without dispersion, has the same sign as r²SCAN+rVV10.", "zero_point_term_to_add_eV": {"r²SCAN+rVV10": 0.03}}, {"quantity": "reaction energy, with further reactions", "definition": "The energy of the path's end less that of the reactants apart. It's negative where the step releases energy. The product is the minimum in which this path ends, and may not be the lowest. It isn't that of the equation as written, since other bonds have changed too (in the path's end, Hf88–Br109 parted).", "eV": {"r²SCAN+rVV10": -1.03, "HSE06-D3(BJ)": -1.11, "rev-vdW-DF2": -0.78, "RPBE": -0.21, "ωB97M-V": -1.08}, "agreement": "The slab's 4 methods with dispersion agree on the sign, and span 0.33 eV, or 32% of r²SCAN+rVV10's value. RPBE, without dispersion, has the same sign as r²SCAN+rVV10.", "zero_point_term_to_add_eV": {"r²SCAN+rVV10": 0.15}}], "notes": ["The first search's path had its top at -0.42 eV from the reactants apart in r²SCAN+rVV10, and a saddle at which none of the step's bonds was clearly changing. So the search was repeated from another seed. That gave a path whose saddles and end reach -0.42 eV, and whose end, which may be no minimum or may have reacted further, lies at -1.03 eV. It was less sound or not clearly better, so this record gives the first. The first's end lies at -1.03 eV."], "states": {"about": "All of these are r²SCAN+rVV10's, unless a key names another method. An atom's number is its place in the cell, and a bonded neighbour is any atom within about 1.3 times the sum of the covalent radii, which at a saddle can be a mere contact. Energies count from the surface before the step, with any arriving gas far away. An imaginary wavenumber is from DFT's curvature along a direction that the optimiser's model gave, so its size is a lower limit. Stiff vibrations are the harmonic ones above 1300 cm⁻¹, of the atoms around the reacting bonds alone. A slab's gap and edges are those of the whole thin slab at its k-points, surface states and underside included, so they aren't the material's own. Where a molecule has no bound empty level, its LUMO is a state of its box. The dipole is the whole cell's, and is positive where its positive end is on top.", "in_order": [{"state": "the surface before the step", "is": "a minimum", "bonded_neighbours_Å": {"Hf88": "O96 2.09, O77 2.12, O79 2.13, O86 2.15, O101 2.17, O67 2.26, Br109 2.65", "O104": "Hf92 2.06, Hf83 2.11, Hf98 2.26"}, "bader_charges_e": {"Hf88": 2.67, "O104": -1.35}, "gap_eV": {"r²SCAN+rVV10": 4.19, "HSE06-D3(BJ)": 5.13}, "band_edges_from_the_vacuum_eV": {"r²SCAN+rVV10": {"highest_filled": -6.85, "lowest_empty": -2.67}, "HSE06-D3(BJ)": {"highest_filled": -7.36, "lowest_empty": -2.23}}, "dipole_e_Å": -0.26}, {"state": "the arriving gas", "is": "a molecule of HBr", "lengths_Å": {"Br111–H112": 1.42}, "stiff_vibrations_per_cm": [2637], "bonded_neighbours_Å": {"Br111": "H112 1.42", "H112": "Br111 1.42"}, "bader_charges_e": {"Br111": -0.13, "H112": 0.13}, "homo_lumo_gap_eV": {"r²SCAN+rVV10": 6.8, "HSE06-D3(BJ)": 7.31}}, {"state": "the adsorbed complex", "is": "a minimum off the path, the lowest that was found with the gas whole, which may lie at another site", "energy_eV": -0.78, "lengths_Å": {"Br111–H112": 1.53, "Br111–Hf91": 2.92, "H112–Br109": 2.0}, "stiff_vibrations_per_cm": [1578], "bonded_neighbours_Å": {"Hf91": "O70 2.05, O87 2.10, O103 2.12, O101 2.12, O94 2.16, O79 2.28, Br111 2.92", "Br109": "Hf88 2.77", "Br111": "H112 1.53, Hf91 2.92", "H112": "Br111 1.53"}, "bader_charges_e": {"Hf91": 2.7, "Br109": -0.62, "Br111": -0.34, "H112": 0.26, "sum over the atoms from the gas": -0.08}, "gap_eV": {"r²SCAN+rVV10": 4.56, "HSE06-D3(BJ)": 5.68}, "dipole_e_Å": -0.2, "other_bonds_since_the_reactants": "Hf91–Br111 formed"}, {"state": "the path's start", "is": "a minimum", "energy_eV": -0.61, "lengths_Å": {"Hf88–Br111": 4.49, "Br111–H112": 1.51, "O104–H112": 3.64}, "other_bonds_since_the_reactants": "Hf98–Br111 formed"}, {"state": "saddle 1", "is": "a saddle", "energy_eV": -0.42, "lengths_Å": {"Hf88–Br111": 4.73, "Br111–H112": 1.44, "O104–H112": 1.98}, "angles_deg": {"H112–Br111–Hf88": 71}, "imaginary_wavenumber_per_cm": 246, "stiff_vibrations_per_cm": [2401], "bonded_neighbours_Å": {"Hf88": "O96 2.10, O77 2.13, O79 2.13, O86 2.14, O101 2.17, O67 2.25, Br109 2.67", "O104": "Hf92 2.06, Hf83 2.10, Hf98 2.34", "Br111": "H112 1.44, Hf98 3.05", "H112": "Br111 1.44"}, "bader_charges_e": {"Hf88": 2.67, "O104": -1.35, "Br111": -0.2, "H112": 0.22, "sum over the atoms from the gas": 0.02}, "gap_eV": {"r²SCAN+rVV10": 4.17, "HSE06-D3(BJ)": 5.12}, "dipole_e_Å": -0.17, "other_bonds_since_the_reactants": "Hf98–Br111 formed"}, {"state": "intermediate 1", "is": "a minimum", "energy_eV": -1.13, "lengths_Å": {"Hf88–Br111": 4.29, "Br111–H112": 2.06, "O104–H112": 0.99}, "stiff_vibrations_per_cm": [3099], "bonded_neighbours_Å": {"Hf88": "O96 2.10, O86 2.14, O79 2.15, O77 2.16, O101 2.17, O67 2.26, Br109 2.65", "O104": "H112 0.99, Hf92 2.07, Hf83 2.17", "Br111": "Hf98 2.66", "H112": "O104 0.99"}, "bader_charges_e": {"Hf88": 2.67, "O104": -1.33, "Br111": -0.66, "H112": 0.6, "sum over the atoms from the gas": -0.06}, "gap_eV": {"r²SCAN+rVV10": 3.69, "HSE06-D3(BJ)": 4.59}, "dipole_e_Å": -0.58, "other_bonds_since_the_reactants": "Hf98–Br111 formed, and Hf98–O104 parted"}, {"state": "saddle 2", "is": "a saddle", "energy_eV": -0.76, "lengths_Å": {"Hf88–Br111": 4.0, "Br111–H112": 2.09, "O104–H112": 0.99}, "angles_deg": {"H112–Br111–Hf88": 84}, "imaginary_wavenumber_per_cm": 44, "stiff_vibrations_per_cm": [3205], "bonded_neighbours_Å": {"Hf88": "O96 2.04, O67 2.10, O86 2.11, O101 2.15, O77 2.17, O79 2.17", "O104": "H112 0.99, Hf92 2.07, Hf83 2.18", "Br111": "Hf98 2.68", "H112": "O104 0.99"}, "bader_charges_e": {"Hf88": 2.7, "O104": -1.33, "Br111": -0.67, "H112": 0.61, "sum over the atoms from the gas": -0.06}, "gap_eV": {"r²SCAN+rVV10": 3.71, "HSE06-D3(BJ)": 4.61}, "dipole_e_Å": -0.54, "other_bonds_since_the_reactants": "Hf93–Br109 and Hf98–Br111 formed, and Hf88–Br109 and Hf98–O104 parted"}, {"state": "the path's end", "is": "a minimum", "energy_eV": -1.03, "lengths_Å": {"Hf88–Br111": 2.81, "Br111–H112": 2.59, "O104–H112": 0.97}, "stiff_vibrations_per_cm": [3738], "bonded_neighbours_Å": {"Hf88": "O96 2.05, O86 2.15, O67 2.15, O79 2.17, O77 2.17, O101 2.18, Br111 2.81", "O104": "H112 0.97, Hf92 2.15, Hf83 2.26, Hf98 2.62", "Br111": "Hf88 2.81, Hf98 3.00", "H112": "O104 0.97"}, "bader_charges_e": {"Hf88": 2.68, "O104": -1.34, "Br111": -0.69, "H112": 0.62, "sum over the atoms from the gas": -0.07}, "gap_eV": {"r²SCAN+rVV10": 3.6, "HSE06-D3(BJ)": 4.48}, "dipole_e_Å": -0.35, "other_bonds_since_the_reactants": "Hf93–Br109 and Hf98–Br111 formed, and Hf88–Br109 parted"}]}, "structures": {"about": "Positions in Å of the reacting groups and the atoms that hold them, with the vacuum along +z. The minima and saddles are r²SCAN+rVV10's. The slab is periodic in its plane, so two bonded atoms may be printed a cell apart.", "the path's start": "O67 1.63 5.59 11.27; O77 3.20 7.22 12.68; O79 2.40 3.66 12.85; Hf83 2.08 9.11 13.33; O86 0.84 7.45 13.58; Hf88 2.01 5.66 13.45; Hf92 5.14 10.59 13.61; O96 0.01 5.06 13.53; Hf98 5.09 7.14 13.96; O101 4.01 5.21 14.11; O104 3.94 9.08 14.26; Br109 1.55 5.45 16.17; Br111 4.49 7.20 16.87; H112 3.20 6.45 16.67", "saddle 1": "O67 1.63 5.60 11.27; O77 3.21 7.23 12.69; O79 2.40 3.67 12.86; Hf83 2.07 9.11 13.32; O86 0.84 7.45 13.56; Hf88 2.01 5.66 13.49; Hf92 5.14 10.60 13.61; O96 0.00 5.06 13.49; Hf98 5.11 7.12 13.94; O101 4.04 5.21 14.09; O104 3.92 9.10 14.32; Br109 1.62 5.43 16.11; Br111 4.62 7.62 16.91; H112 3.86 8.65 16.25", "saddle 2": "O67 1.67 5.63 11.28; O77 3.28 7.35 12.78; O79 2.37 3.65 12.82; Hf83 2.00 9.16 13.30; O86 0.83 7.48 13.30; Hf88 1.99 5.71 13.36; Hf92 5.14 10.68 13.60; O96 0.07 5.03 13.49; Hf98 5.14 6.97 14.06; O101 3.93 5.14 14.09; O104 3.72 9.55 14.58; Br109 0.06 6.54 16.13; Br111 3.99 7.23 16.46; H112 3.79 9.03 15.42", "the path's end": "O67 1.65 5.63 11.30; O77 3.26 7.37 12.69; O79 2.37 3.67 12.84; Hf83 1.98 9.13 13.28; O86 0.79 7.48 13.35; Hf88 2.02 5.73 13.42; Hf92 5.18 10.67 13.58; O96 0.12 5.10 13.84; Hf98 5.08 7.05 13.96; O101 4.07 5.15 13.89; O104 3.85 9.28 14.55; Br109 -0.87 7.01 16.41; Br111 2.80 6.78 15.90; H112 3.57 9.21 15.48"}, "notes_on_the_results": {"doubts": ["By the path's end, Hf88–Br109 parted too. The search didn't ask for that, and the energies include it.", "At saddle 2 none of the step's own bonds is clearly forming or breaking: each is either well beyond a bond's length or little changed by the unstable mode, in which Br109 moves most. So it's either a very loose saddle or that of another motion on the way, such as a group's turning. Values that rest on it are this path's, and a better path may lie lower."]}, "run_times": ["search for the lowest product with the learned potential PET-MAD and D3(BJ), 2 runs (110 to 112 atoms): 327 to 412 s each on 16 vCPUs (AMD EPYC, Intel Xeon).", "r²SCAN+rVV10 relaxation, with the learned potential PET-MAD choosing the steps, 13 runs (108 to 112 atoms): 37 to 159 s each on 16 vCPUs (AMD EPYC, Intel Xeon).", "r²SCAN+rVV10 single point, with a search for lower electronic states, 23 runs (108 to 112 atoms): 70 to 558 s each on 16 vCPUs (AMD EPYC, AMD EPYC 9755, Intel Xeon).", "r²SCAN+rVV10 relaxation of a molecule in the DFT code, with the learned potential PET-MAD choosing the steps (2 atoms): 13 s on 8 vCPUs (AMD EPYC).", "r²SCAN+rVV10 single point of a molecule in the DFT code, with a search for lower electronic states (2 atoms): 16 s on 8 vCPUs (AMD EPYC).", "relaxations with the learned potential PET-MAD and D3(BJ) (110 atoms): 255 s on 8 vCPUs (AMD EPYC).", "search for the step's paths with the learned potential PET-MAD and D3(BJ), 2 runs (112 atoms): 8,009 to 11,033 s each on 16 vCPUs (AMD EPYC).", "starts for a second search with the learned potential PET-MAD and D3(BJ), 2 runs (112 atoms): 230 to 541 s each on 8 vCPUs (AMD EPYC, Intel Xeon).", "searches for saddles and their ends with a learned potential, and not DFT, 2 runs (112 atoms): 86 to 140 s each on one shared H100.", "single points on a second search's paths with the learned potential PET-MAD and D3(BJ), 2 runs (112 atoms): 76 to 77 s each on 4 vCPUs (AMD EPYC).", "r²SCAN+rVV10 search for saddles and their ends in the DFT code, with the learned potential PET-MAD choosing the steps, 6 runs (112 atoms): 412 to 1,393 s each on 16 vCPUs (AMD EPYC, Intel Xeon).", "rev-vdW-DF2 single point of a molecule in the DFT code, with a search for lower electronic states (2 atoms): 11 s on 8 vCPUs (AMD EPYC).", "RPBE single point of a molecule in the DFT code, with a search for lower electronic states (2 atoms): 6 s on 8 vCPUs (AMD EPYC).", "HSE06-D3(BJ) single point of a molecule in the DFT code, with a search for lower electronic states (2 atoms): 13 s on 8 vCPUs (AMD EPYC).", "ωB97M-V single point of a molecule in the DFT code, with a search for lower electronic states (2 atoms): 33 s on 8 vCPUs (AMD EPYC).", "rev-vdW-DF2 single point, with a search for lower electronic states (110 atoms): 91 s on 16 vCPUs (AMD EPYC).", "RPBE single point, with a search for lower electronic states (110 atoms): 57 s on 16 vCPUs (Intel Xeon).", "HSE06-D3(BJ) single point, with a search for lower electronic states (110 atoms): 17 s on one H200.", "ωB97M-V single point, with a search for lower electronic states (110 atoms): 49 s on one H200.", "rev-vdW-DF2 single points on 5 structures in the DFT code, with a search for lower electronic states, 2 runs (112 atoms): 298 to 343 s each on 16 vCPUs (AMD EPYC, Intel Xeon).", "RPBE single points on 5 structures in the DFT code, with a search for lower electronic states, 2 runs (112 atoms): 195 to 784 s each on 16 vCPUs (AMD EPYC, Intel Xeon).", "HSE06-D3(BJ) single points on 5 structures in the DFT code, with a search for lower electronic states (112 atoms): 83 s on one H200.", "ωB97M-V single points on 5 structures in the DFT code, with a search for lower electronic states (112 atoms): 201 s on one H200.", "r²SCAN+rVV10 force constants by finite differences in the DFT code, 11 runs (110 to 112 atoms): 642 to 1,011 s each on 16 vCPUs (AMD EPYC 9755, Intel Xeon 6975P-C).", "r²SCAN+rVV10 force constants by finite differences in the DFT code (2 atoms): 20 s on 8 vCPUs (AMD EPYC).", "HSE06-D3(BJ) single points on 5 structures in the DFT code, with a search for lower electronic states (112 atoms): 4,208 s on 16 vCPUs (AMD EPYC).", "ωB97M-V single points on 5 structures in the DFT code, with a search for lower electronic states (112 atoms): 15,204 s on 16 vCPUs (Intel Xeon)."]}